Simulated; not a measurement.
{"formula": "Pd4Au3", "space_group": "C2/m", "property": "Bader charges", "method": {"name": "r²SCAN, with Bader's analysis of the density", "program": "our DFT code", "known_error": "In our tests on over 100 crystals, our DFT code's and VASP's mean charges of an element differed by 0.01 e in the median, and by about 0.3 e at most, in perchlorates, where our DFT code's match a calculation with all the electrons."}, "notes": ["A Bader charge is not an oxidation state: in a salt it's usually smaller, and in an alloy it also counts how the atoms share the space.", "Our own script averages the atoms' charges, and gives any maximum of the density on a bond between two like atoms of a non-metal or metalloid to those atoms.", "Electrons between the atoms, as in an electride, count as an atom's unless the density has a maximum there.", "The values leave out spin–orbit coupling."], "values": {"mean_charges_e": {"Pd": 0.04, "Au": -0.06}, "mean_basin_volumes_Å3": {"Pd": 15.7, "Au": 17.3}}, "structure": {"cell": {"a": 14.049, "b": 2.757, "c": 6.745, "beta": 118.6}, "sites": [["Pd", "4i", 0.1445, 0, 0.828], ["Pd", "4i", 0.4369, 0, 0.5964], ["Au", "2a", 0, 0, 0], ["Au", "4i", 0.2173, 0, 0.2902]], "relaxed_in": "r²SCAN", "starting_structure": "a calculated one from the Alexandria database"}, "ground_state": {"method": "r²SCAN", "program": "our DFT code", "energy_above_hull_meV_per_atom": 99, "magnetic_order": "none"}, "notes_on_the_results": {"notes": ["The remaining notes are on the crystal's structure and ground state.", "Another structure of this formula, one from Alexandria in space group Immm, lies 87 meV per atom below the crystal."]}, "run_times": {"this_property": ["Our DFT code, r²SCAN single point with Bader charges (7 atoms, 768 k-points): 63 s on 4 vCPUs (Intel Xeon)."]}}